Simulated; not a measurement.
{"formula": "GeSi", "crystal": "ordered SiGe", "space_group": "F-43m", "property": "how much a point defect lowers the lattice thermal conductivity", "of": {"defect": "Cu between the atoms", "charge": 1, "unpaired_electrons": 0, "masses_amu": {"Cu": 63.5}, "1e20_per_cm3_as_percent_of_the_atoms": 0.21}, "series": ["Defects between the atoms in ordered SiGe, at a charge of +1, as scatterers of heat", "Cu between the atoms in ordered SiGe, at each charge, as a scatterer of heat", "Cu between the atoms in different crystals, at a charge of +1, as a scatterer of heat"], "method": {"programs": "VASP 6.6.1 for the forces, phono3py 4.13 for three-phonon scattering and the Boltzmann equation, FourPhonon 1.3 for four-phonon scattering, and our own scripts for the sum over the three lowest branches, isotope scattering (by Tamura's formula), relaxations, force constants and T-matrix", "steps": ["The defect's spin and starting structure were taken from a separate search of ours in VASP, among several structures.", "It was relaxed in r²SCAN in supercells of 64 and 216 sites, and from r²SCAN's structure in HSE06 and in PBEsol in 64, each at that method's own lattice constants, in a uniform background charge. Since one k-point can distort a defect in the small supercell, r²SCAN relaxed it there with 4 symmetric ones, and the force that one alone then leaves was taken out of the other two methods' relaxations. Its distances and stretching constants are given for the large supercell in r²SCAN, and for the small one in the other two.", "In each of those, force constants were calculated for the guest and its first neighbours, and for any far-moved or spin-bearing atoms and their neighbours, by moves of ±0.02 Å, with symmetry used for equivalent atoms. HSE06 and PBEsol take the change from the small supercell to the large one from r²SCAN. Further out, to about 11 Å, the change in the force constants comes from the defect's strain and the pure crystal's third-order constants.", "Each phonon's rate of scattering is the T-matrix's, which holds to all orders for one defect in an endless crystal (after Mingo and others, 2010). It's averaged over the defect's orientations, multiplied by the concentration, and added to the phonon's other rates. A rate that is given for a frequency is a weighted mean over the phonons within about 12% of it, each scaled to it as the fourth power (or within about 20% and as the square, for the pure crystal's). So near a sharp resonance it can be far from the rate at that very frequency. Mass and bonds interfere, so their separate parts don't add up to the whole. A resonance here is a frequency at which one scattering channel's phase shift rises through an odd multiple of π/2, where that channel scatters as strongly as it can. It may be sharp or very broad, and is counted only if the shift goes on by at least 0.1π before it falls back. The shifts are found with the crystal's spectrum smoothed over about 0.2% of its highest frequency, so a resonance that needs a sharper feature of that spectrum, such as a flat band's edge, isn't counted. In 200 tests on coarser grids of frequencies and wavevectors, 96% gave the same result within 3%. In the others the lowest resonance moved by up to 60%, or was found on only one grid.", "The pure crystal was relaxed in each method, at 0 K and with no thermal expansion. HSE06's was relaxed in r²SCAN with the hybrid's change in the forces and stress added, as found in a supercell of 64 atoms.", "Its harmonic force constants come from moving each atom by ±0.02 Å, in r²SCAN in a supercell of 216 atoms. HSE06's and PBEsol's are those, plus the method's own difference from r²SCAN in 64 atoms. Each supercell has one k-point, away from Γ, and a cutoff of 420 eV. The host's Ge has its d shell in the PAW core. The dipoles' long-range part has VASP's Born charges in PBEsol, and the electronic permittivity in r²SCAN from our DFT code.", "Its third- and fourth-order constants were fitted to the forces in small, randomly shaken supercells, in r²SCAN and in PBEsol. HSE06 has no fit of its own. It takes r²SCAN's, with the third order multiplied by 1.01, the ratio of the two methods' cubic forces in one shaken supercell.", "The conductivity is the lattice's alone, with three-phonon, four-phonon and natural isotope scattering, and is a mean over directions unless one is named. Relaxation times were summed over a mesh of 29,791 wavevectors, except in the three lowest branches, which our own script summed over 6,000 distinct ones that crowd towards Γ. There the three- and four-phonon rates are interpolated, with the three-phonon ones near Γ calculated on meshes two and four times as fine. For longer waves than were calculated, both are taken to fall as the square of the frequency. What the full solution of the Boltzmann equation adds to the relaxation times' result was taken from a mesh of 9,261 wavevectors, and the tunnelling between branches was added."], "known_error": "This method missed our pass mark against measurements at 300 K. For 11 impurities that give few free carriers, r²SCAN's added thermal resistivity is typically off by a factor of 1.6, either way, where the mark was 1.5. The worst three are off by 2.5 to 3, and the conductivity itself typically by 22%. Of 21 pairs of their samples that differ clearly, 15 are in the right order. A twelfth impurity gave no result. No interstitial is in that check. It's much worse for dopants that give free carriers. For five in Si, 3C-SiC and GaN, the measured added resistivity is typically four times r²SCAN's, and can be far more, probably because the carriers' own scattering is left out. So these values aren't those of a crystal with that many free carriers. The change in the force constants is cut off beyond the nearest atoms, in every method alike. Against r²SCAN's own forces for a frozen sound wave, on ten dopants, that put the bonds' part of the scattering off by about 10% in the middle of the acoustic band, and by a typical factor of 1.5 (2.7 at worst) at the lowest frequencies tested, either way. Against published calculations of 12 defects, r²SCAN's added resistivity is within 40% for nine. For three shallow dopants it's about two to four times smaller than theirs, which we haven't explained."}, "results": {"r²SCAN": {"mean_conductivity_at_300_K_without_free_carriers_W_per_m_K": {"pure": 128, "1e17 per cm³": 126, "1e18 per cm³": 116, "1e19 per cm³": 91.4, "1e20 per cm³": 50.2, "1e21 per cm³": 21.3}, "defects_per_cm3_that_lower_it_by": {"a tenth": 1.1e+18, "half": 4.7e+19}, "with_1e20_defects_per_cm3": {"fall_at_300_K_percent": 61, "added_thermal_resistivity_at_300_K_m_K_per_kW": 12, "conductivity_at_300_K_with_part_of_the_scattering_W_per_m_K": {"the change of the bonds alone, as if the guest had no mass": 82.9}, "other_conductivities_W_per_m_K": {"at 200 K": {"pure": 194, "with_defects": 70.5}, "at 400 K": {"pure": 95.0, "with_defects": 40.8}, "at 600 K": {"pure": 61.1, "with_defects": 30.4}, "with boundaries that limit free paths to 20 nm, at 300 K": {"pure": 10.5, "with_defects": 8.33}, "with boundaries that limit free paths to 100 nm, at 300 K": {"pure": 29.5, "with_defects": 17.7}, "with boundaries that limit free paths to 1000 nm, at 300 K": {"pure": 73.1, "with_defects": 29.7}}, "below_which_half_of_the_heat_is_carried_by_relaxation_times_at_300_K": {"frequency_THz": {"pure": 2.1}, "free_path_nm": {"pure": 780}}, "mean_scattering_rates_of_phonons_at_300_K_per_ns": {"0.5 THz": {"by_the_defects": 0.014, "by_their_bonds_alone": 0.0042, "in_the_pure_crystal": 0.74}, "1 THz": {"by_the_defects": 0.53, "by_their_bonds_alone": 0.077, "in_the_pure_crystal": 1.9}, "1.5 THz": {"by_the_defects": 29, "by_their_bonds_alone": 0.57, "in_the_pure_crystal": 2.6}, "2 THz": {"by_the_defects": 96, "by_their_bonds_alone": 5.2, "in_the_pure_crystal": 4.0}, "3 THz": {"by_the_defects": 51, "by_their_bonds_alone": 34, "in_the_pure_crystal": 22}, "4 THz": {"by_the_defects": 42, "by_their_bonds_alone": 11, "in_the_pure_crystal": 33}}}, "lowest_resonance": {"frequency_THz": 1.8}, "the_guest's_neighbours": [{"to": "4 Si", "distance_Å": 2.46, "stretching_constant_eV_per_Å2": 2.4}, {"to": "6 Ge", "distance_Å": 2.81, "stretching_constant_eV_per_Å2": 0.8}], "principal_stiffnesses_against_moving_that_atom_alone_eV_per_Å2": {"Cu": [2.2, 2.2, 2.2]}}, "HSE06": {"mean_conductivity_at_300_K_without_free_carriers_W_per_m_K": {"pure": 133, "1e17 per cm³": 132, "1e18 per cm³": 123, "1e19 per cm³": 96.4, "1e20 per cm³": 53.9, "1e21 per cm³": 23.8}, "defects_per_cm3_that_lower_it_by": {"a tenth": 1.4e+18, "half": 5.1e+19}, "with_1e20_defects_per_cm3": {"fall_at_300_K_percent": 60, "added_thermal_resistivity_at_300_K_m_K_per_kW": 11, "conductivity_at_300_K_with_part_of_the_scattering_W_per_m_K": {"the change of the bonds alone, as if the guest had no mass": 95.0}, "other_conductivities_W_per_m_K": {"at 200 K": {"pure": 203, "with_defects": 77.1}, "at 400 K": {"pure": 99.5, "with_defects": 43.3}, "at 600 K": {"pure": 64.4, "with_defects": 32.1}, "with boundaries that limit free paths to 20 nm, at 300 K": {"pure": 10.7, "with_defects": 8.4}, "with boundaries that limit free paths to 100 nm, at 300 K": {"pure": 30.5, "with_defects": 17.7}, "with boundaries that limit free paths to 1000 nm, at 300 K": {"pure": 75.5, "with_defects": 30.1}}, "below_which_half_of_the_heat_is_carried_by_relaxation_times_at_300_K": {"frequency_THz": {"pure": 2.2}, "free_path_nm": {"pure": 810}}, "mean_scattering_rates_of_phonons_at_300_K_per_ns": {"0.5 THz": {"by_the_defects": 0.012, "by_their_bonds_alone": 0.0024, "in_the_pure_crystal": 0.68}, "1 THz": {"by_the_defects": 0.38, "by_their_bonds_alone": 0.044, "in_the_pure_crystal": 1.9}, "1.5 THz": {"by_the_defects": 9.9, "by_their_bonds_alone": 0.31, "in_the_pure_crystal": 2.6}, "2 THz": {"by_the_defects": 230, "by_their_bonds_alone": 2.4, "in_the_pure_crystal": 3.8}, "3 THz": {"by_the_defects": 54, "by_their_bonds_alone": 25, "in_the_pure_crystal": 22}, "4 THz": {"by_the_defects": 49, "by_their_bonds_alone": 11, "in_the_pure_crystal": 30}}}, "lowest_resonance": {"frequency_THz": 1.9}, "the_guest's_neighbours": [{"to": "4 Si", "distance_Å": 2.47, "stretching_constant_eV_per_Å2": 2.5}, {"to": "6 Ge", "distance_Å": 2.8, "stretching_constant_eV_per_Å2": 0.9}], "principal_stiffnesses_against_moving_that_atom_alone_eV_per_Å2": {"Cu": [2.4, 2.4, 2.5]}}, "PBEsol": {"mean_conductivity_at_300_K_without_free_carriers_W_per_m_K": {"pure": 107, "1e17 per cm³": 106, "1e18 per cm³": 98.2, "1e19 per cm³": 77.7, "1e20 per cm³": 43.6, "1e21 per cm³": 19.3}, "defects_per_cm3_that_lower_it_by": {"a tenth": 1.3e+18, "half": 5.2e+19}, "with_1e20_defects_per_cm3": {"fall_at_300_K_percent": 59, "added_thermal_resistivity_at_300_K_m_K_per_kW": 14, "conductivity_at_300_K_with_part_of_the_scattering_W_per_m_K": {"the change of the bonds alone, as if the guest had no mass": 67.5}, "other_conductivities_W_per_m_K": {"at 200 K": {"pure": 168, "with_defects": 62.1}, "at 400 K": {"pure": 77.5, "with_defects": 34.8}, "at 600 K": {"pure": 48.1, "with_defects": 25.3}, "with boundaries that limit free paths to 20 nm, at 300 K": {"pure": 9.7, "with_defects": 7.48}, "with boundaries that limit free paths to 100 nm, at 300 K": {"pure": 26.1, "with_defects": 15.0}, "with boundaries that limit free paths to 1000 nm, at 300 K": {"pure": 61.0, "with_defects": 24.7}}, "below_which_half_of_the_heat_is_carried_by_relaxation_times_at_300_K": {"frequency_THz": {"pure": 1.9}, "free_path_nm": {"pure": 840}}, "mean_scattering_rates_of_phonons_at_300_K_per_ns": {"0.5 THz": {"by_the_defects": 0.021, "by_their_bonds_alone": 0.0075, "in_the_pure_crystal": 0.9}, "1 THz": {"by_the_defects": 0.86, "by_their_bonds_alone": 0.15, "in_the_pure_crystal": 2.1}, "1.5 THz": {"by_the_defects": 130, "by_their_bonds_alone": 1.4, "in_the_pure_crystal": 2.7}, "2 THz": {"by_the_defects": 44, "by_their_bonds_alone": 52, "in_the_pure_crystal": 7.5}, "3 THz": {"by_the_defects": 47, "by_their_bonds_alone": 27, "in_the_pure_crystal": 34}, "4 THz": {"by_the_defects": 41, "by_their_bonds_alone": 20, "in_the_pure_crystal": 35}}}, "lowest_resonance": {"frequency_THz": 1.6}, "the_guest's_neighbours": [{"to": "4 Si", "distance_Å": 2.46, "stretching_constant_eV_per_Å2": 2.4}, {"to": "5 Ge", "distance_Å": 2.8, "stretching_constant_eV_per_Å2": 0.8}, {"to": "1 Ge", "distance_Å": 2.81, "stretching_constant_eV_per_Å2": 0.8}], "principal_stiffnesses_against_moving_that_atom_alone_eV_per_Å2": {"Cu": [2.2, 2.3, 2.4]}}}, "agreement": "At 300 K, 1e20 of these defects per cm³ lower the mean conductivity by 61% in r²SCAN, 60% in HSE06 and 59% in PBEsol. So the methods roughly agree on the added resistivity, whose largest value is 1.23 times the smallest. The lowest resonance is at 1.8 THz in r²SCAN, 1.9 THz in HSE06 and 1.6 THz in PBEsol.", "structure": {"host": {"cell_in_Å": {"r²SCAN": {"a": 5.553}, "HSE06": {"a": 5.546}, "PBEsol": {"a": 5.56}}, "sites_in_r²SCAN": [["Ge", "4a", 0.0, 0.0, 0.0], ["Si", "4c", 0.25, 0.25, 0.25]], "starting_structure": "a calculated one from the Materials Project"}, "the_guest's_place_in_r²SCAN_as_fractions_of_the_cell": [0.5, 0.0, 0.0], "nearby_atoms_in_r²SCAN_in_Å_from_the_guest_with_x_along_a_and_y_in_the_plane_of_a_and_b": [["Cu", 0.0, 0.0, 0.0], ["Si", -1.42, 1.42, 1.42], ["Si", 1.42, -1.42, 1.42], ["Si", -1.42, -1.42, -1.42], ["Si", 1.42, 1.42, -1.42], ["Ge", -2.81, 0.0, 0.0], ["Ge", 0.0, 2.81, 0.0], ["Ge", 0.0, 0.0, 2.81], ["Ge", 0.0, -2.81, 0.0], ["Ge", 2.81, 0.0, 0.0], ["Ge", 0.0, 0.0, -2.81]]}, "notes": {"on all the methods": ["These values are for this defect alone, spread at random, with no clusters or precipitates. The higher concentrations may be far more than the crystal can dissolve.", "A charged defect comes with free carriers or with other defects that balance its charge, and their own scattering is left out, as is any heat that carriers conduct. For a shallow dopant, the free carriers can scatter more than the dopant does.", "In r²SCAN the defect has less symmetry in the small supercell than in the large one. So where HSE06 and PBEsol split neighbours or stiffnesses that are alike in r²SCAN, that's probably their small supercell's doing.", "Spin–orbit coupling is left out.", "In r²SCAN, the added resistivity at 1e20 per cm³ changes by 1.3% without the finest mesh of wavevectors, by relaxation times.", "The real material's atoms are disordered, which scatters phonons strongly. This ordered model conducts much better, so a defect lowers its conductivity by a larger share.", "The pure crystal's own force constants and scattering rates were calculated once beforehand, in 105 core-hours, which the runs below leave out.", "VASP prints its BRMIX warning once in a charged cell's first, rough run, since that starts from neutral atoms' density. That one is harmless."], "on r²SCAN": ["The guest is held so loosely that it would move by 0.16 Å (root mean square) along its softest direction at 300 K, against 0.08 Å in the pure crystal. Harmonic force constants describe that poorly, so these values are rough.", "Left free, it lost some of the symmetry of r²SCAN's structure in the small supercell, but gained under 1 meV by that. The single k-point lacks that symmetry too and is the likely cause, so it was relaxed again with the symmetry held, and that is the structure used."]}, "run_times": ["r²SCAN relaxation in VASP, 3 runs (65 to 217 atoms): 693 to 1,510 s each on 32 vCPUs (AMD EPYC, Intel Xeon).", "r²SCAN relaxation in VASP (65 atoms): 294 s on 16 vCPUs (AMD EPYC).", "r²SCAN force constants in VASP (65 atoms): 1,295 s on 16 vCPUs (AMD EPYC).", "the change in the force constants, and the supercell's stability, 4 runs: 1 to 3 s each on 4 vCPUs (AMD EPYC, Intel Xeon).", "r²SCAN force constants in VASP, 3 runs (217 atoms): 1,299 to 2,316 s each on 32 vCPUs (AMD EPYC, Intel Xeon).", "the T-matrix, and the Boltzmann equation in phono3py, 3 runs: 284 to 310 s each on 16 vCPUs (Intel Xeon).", "the scattering's phase shifts, for any resonances, 3 runs: 64 to 89 s each on 16 vCPUs (AMD EPYC, Intel Xeon).", "HSE06 relaxation in VASP (65 atoms): 275 s on 16 vCPUs (Intel Xeon).", "HSE06 force constants in VASP (65 atoms): 1,408 s on 16 vCPUs (Intel Xeon).", "PBEsol relaxation in VASP (65 atoms): 88 s on 16 vCPUs (AMD EPYC).", "PBEsol force constants in VASP (65 atoms): 239 s on 16 vCPUs (Intel Xeon)."]}